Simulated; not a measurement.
{"formula": "CsCeP4O12", "space_group": "P2_1", "property": "electric field gradients and quadrupole couplings", "method": {"name": "r²SCAN+U (U = 1 eV on Ce)", "program": "dft", "known_error": "In our tests on 74 crystals, none a known magnet or with a U, 83 quadrupole couplings lay typically 10% from the measured ones, but small ones can be far off, and in four salts with nearly degenerate d orbitals Fe's Mössbauer splittings were mostly 1.6 to 3 times too large."}, "notes": ["The gradients are for atoms at rest. Vzz is the tensor's principal value of largest size. A coupling is the size of eQVzz/h, for the isotope's tabulated quadrupole moment Q (Stone, IAEA, INDC(NDS)-0833, 2021). A site's number counts its element's sites in the structure's order.", "Spin–orbit coupling is left out, which can move the gradients at and beside Ce. In our tests it moved some heavy elements' by next to nothing, and Bi's in Bi₂Se₃ by over half.", "The gradients are those of the magnetic state, whose order, uneven filling of the orbitals or slight distortion can give a site a gradient or an asymmetry that the structure's symmetry forbids. Where it makes a site's atoms differ, the largest is given. An NQR line leaves out the hyperfine field of that order, which would split it.", "The remaining notes are on the crystal's structure and ground state.", "In our tests on UO₂, CeO₂ and CeF₃, the gap in r²SCAN+U was about 1 to 3 eV too narrow (against the measured gaps in Chen and Kaltsoyannis, J. Phys. Chem. C 126, 11426, 2022; Lukens et al., Chemical Science, 2023; and Itoh et al., Journal of Luminescence, 2009).", "r²SCAN+U can choose the wrong magnetic order, or give one to a crystal that really has none."], "caution": "Some of these results are doubtful; see the notes after them.", "values": {"sites": {"Cs": {"Vzz_1e21_V_per_m2": -5.16, "asymmetry": 0.92, "isotope": "133Cs", "quadrupole_coupling_size_MHz": 0.428, "highest_NQR_line_MHz": 0.083}, "Ce": {"Vzz_1e21_V_per_m2": null}, "P1": {"Vzz_1e21_V_per_m2": -7.68, "asymmetry": 0.61}, "P2": {"Vzz_1e21_V_per_m2": -7.65, "asymmetry": 0.42}, "P3": {"Vzz_1e21_V_per_m2": -8.01, "asymmetry": 0.51}, "P4": {"Vzz_1e21_V_per_m2": -8.02, "asymmetry": 0.38}, "O1": {"Vzz_1e21_V_per_m2": 8.2, "asymmetry": 0.09, "Vzz_axis": "towards a neighbouring P", "isotope": "17O", "quadrupole_coupling_size_MHz": 5.08, "highest_NQR_line_MHz": 1.52}, "O2": {"Vzz_1e21_V_per_m2": 8.23, "asymmetry": 0.24, "Vzz_axis": "towards a neighbouring P", "isotope": "17O", "quadrupole_coupling_size_MHz": 5.1, "highest_NQR_line_MHz": 1.51}, "O3": {"Vzz_1e21_V_per_m2": 8.59, "asymmetry": 0.19, "Vzz_axis": "towards a neighbouring P", "isotope": "17O", "quadrupole_coupling_size_MHz": 5.32, "highest_NQR_line_MHz": 1.58}, "O4": {"Vzz_1e21_V_per_m2": 13.3, "asymmetry": 0.43, "Vzz_axis": "at 24° to its shortest bond (to P)", "isotope": "17O", "quadrupole_coupling_size_MHz": 8.2, "highest_NQR_line_MHz": 2.38}, "O5": {"Vzz_1e21_V_per_m2": 13.0, "asymmetry": 0.4, "Vzz_axis": "at 24° to its shortest bond (to P)", "isotope": "17O", "quadrupole_coupling_size_MHz": 8.08, "highest_NQR_line_MHz": 2.35}, "O6": {"Vzz_1e21_V_per_m2": 14.3, "asymmetry": 0.35, "Vzz_axis": "at 18° to its shortest bond (to P)", "isotope": "17O", "quadrupole_coupling_size_MHz": 8.85, "highest_NQR_line_MHz": 2.59}, "O7": {"Vzz_1e21_V_per_m2": 7.85, "asymmetry": 0.21, "Vzz_axis": "towards a neighbouring P", "isotope": "17O", "quadrupole_coupling_size_MHz": 4.86, "highest_NQR_line_MHz": 1.45}, "O8": {"Vzz_1e21_V_per_m2": 8.27, "asymmetry": 0.19, "Vzz_axis": "towards a neighbouring P", "isotope": "17O", "quadrupole_coupling_size_MHz": 5.12, "highest_NQR_line_MHz": 1.52}, "O9": {"Vzz_1e21_V_per_m2": 8.63, "asymmetry": 0.06, "Vzz_axis": "towards a neighbouring P", "isotope": "17O", "quadrupole_coupling_size_MHz": 5.34, "highest_NQR_line_MHz": 1.6}, "O10": {"Vzz_1e21_V_per_m2": 8.68, "asymmetry": 0.1, "Vzz_axis": "towards a neighbouring P", "isotope": "17O", "quadrupole_coupling_size_MHz": 5.37, "highest_NQR_line_MHz": 1.61}, "O11": {"Vzz_1e21_V_per_m2": 8.17, "asymmetry": 0.17, "Vzz_axis": "towards a neighbouring P", "isotope": "17O", "quadrupole_coupling_size_MHz": 5.06, "highest_NQR_line_MHz": 1.51}, "O12": {"Vzz_1e21_V_per_m2": 13.1, "asymmetry": 0.42, "Vzz_axis": "at 24° to its shortest bond (to P)", "isotope": "17O", "quadrupole_coupling_size_MHz": 8.09, "highest_NQR_line_MHz": 2.35}}}, "structure": {"cell": {"a": 7.223, "b": 9.294, "c": 8.856, "beta": 99.37}, "sites": [["Cs", "2a", 0.1724, -0.002, 0.176], ["Ce", "2a", 0.2955, 0.1632, 0.6967], ["P", "2a", 0.1469, 0.5367, 0.544], ["P", "2a", 0.1947, 0.5904, 0.2275], ["P", "2a", 0.4162, 0.3893, 0.0713], ["P", "2a", 0.4389, 0.7703, 0.6265], ["O", "2a", 0.006, 0.1333, 0.8158], ["O", "2a", 0.0371, 0.1115, 0.4897], ["O", "2a", 0.1573, 0.4, 0.6315], ["O", "2a", 0.2272, 0.5068, 0.3887], ["O", "2a", 0.2276, 0.4626, 0.1136], ["O", "2a", 0.2927, 0.644, 0.6411], ["O", "2a", 0.3442, 0.7011, 0.2317], ["O", "2a", 0.3441, 0.9113, 0.5938], ["O", "2a", 0.3578, 0.3174, 0.9227], ["O", "2a", 0.4246, 0.2175, 0.4693], ["O", "2a", 0.4258, 0.9942, 0.9094], ["O", "2a", 0.4547, 0.2654, 0.1985]], "relaxed_in": "r²SCAN+U (U = 1 eV on Ce)", "starting_structure": "a calculated one from the Materials Project"}, "ground_state": {"method": "r²SCAN+U", "program": "dft", "energy_above_hull_meV_per_atom": 0, "magnetic_order": "ferromagnetic", "kind_of_order_is_decided_in_this_method": false}, "notes_on_the_results": {"notes": ["In 10²¹ V/m², Vzz comes out as −8.7 (asymmetry 0.80) at Ce. That isn't given as a value, since the f shell may be partly filled, and this calculation can't be relied on for which of its orbitals are filled.", "By Löwdin's projections, O12's p orbital along the axis of Vzz holds 1.48 electrons, and the two across it 1.80 each on average; O4's p orbital along the axis of Vzz holds 1.48 electrons, and the two across it 1.80 each on average; O6's p orbital along the axis of Vzz holds 1.48 electrons, and the two across it 1.82 each on average. These counts move charge from anions to cations, so they compare only between sites with like neighbours, and to about 0.03 electron. In our tests such counts followed large changes of a gradient, but not always those of about 10%.", "Where the asymmetry is near 1, Vzz's sign and axis say little.", "The remaining notes are on the crystal's structure and ground state.", "The magnetic order is undecided, since the lowest states are too close to rank with confidence.", "The electrons with a U may settle in several states, and this is the lowest that a search found in this cell."]}, "run_times": {"this_property": ["r²SCAN+U single point with electric field gradients (36 atoms, 60 k-points, spin-polarised): 5.2 min on 16 vCPUs (Intel Xeon).", "r²SCAN+U single point (36 atoms, 60 k-points, spin-polarised): 4.5 min on 16 vCPUs (Intel Xeon).", "Together these used 2.6 vCPU-hours."]}}